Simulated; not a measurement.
{"formula": "Mg3Ni4Ge4", "space_group": "Immm", "property": "orbital make-up of the electronic states", "method": {"name": "r²SCAN, with Löwdin's projections of the states", "program": "our DFT code", "known_error": "In our tests on 61 crystals, our DFT code and VASP agreed within 0.05 eV on a centre and 1 point on a share nine times in ten, but another choice of orbitals often changes a share by 10 to 60% of itself, and typically moves a centre by 0.1 eV, or by 0.3 for an early metal's d and 0.7 for a metal's p."}, "notes": ["Our DFT code projects the states on free atoms' orbitals, made orthogonal by Löwdin's method, and our own script averages over energy, so counts and shares are approximate.", "A shell's centre is the mean energy of the middle 80% of its filled states, over all its element's atoms, and its marks are the means around their 10% and 90% points. Its count includes its share of the bonds, so a formally empty shell has one too.", "Energies are from the Fermi level, and states are counted down to −12 eV, or −17 for Ge 4s and Ge 4p. A shell may have gaps between its marks, so its centre is a mean and needn't be a level. Weight in a distant band can pull a mark far out, and the centre too.", "Densities of states are of both spins, and are converged to about 5%, except beside narrow peaks and in dips. Those at the Fermi level are averaged over about 0.1 eV, so beside a steep edge they take in its tail.", "The rest of the states lies in shells that aren't named, such as most elements' outer s, or in no orbital, as between the atoms. Most metals' empty p shells aren't projected on, so their neighbours' counts and shares take in part of that weight."], "values": {"filled_shells": {"Ni 3d": {"electrons_per_atom": 8.9, "centre_eV": -2.05, "lower_mark_eV": -3.6, "upper_mark_eV": -0.9}, "Ge 4s": {"electrons_per_atom": 1.6, "centre_eV": -9.16, "lower_mark_eV": -11.1, "upper_mark_eV": -3.9}, "Ge 4p": {"electrons_per_atom": 3.5, "centre_eV": -3.58, "lower_mark_eV": -6.3, "upper_mark_eV": -0.8}}, "states_at_the_fermi_level_per_eV_per_atom": 0.4, "mean_states_per_eV_per_atom_in_ranges_from_the_fermi_level": {"−1.5 to 0 eV": 0.85, "−0.3 to 0 eV": 0.45, "0 to 0.3 eV": 0.35, "0 to 1.5 eV": 0.33}, "shares_at_the_fermi_level_percent": {"Ge 4p": 43, "Ni 3d": 42, "Ge 4s": 3, "the rest": 12}, "states_at_the_fermi_level_per_eV_per_atom_of_its_element": {"Ni 3d": 0.46, "Ge 4s": 0.029, "Ge 4p": 0.47}}, "structure": {"cell": {"a": 3.865, "b": 6.706, "c": 12.531}, "sites": [["Mg", "2a", 0, 0, 0], ["Mg", "4j", 0.5, 0, 0.3734], ["Ni", "8l", 0, 0.307, 0.3232], ["Ge", "4h", 0, 0.1887, 0.5], ["Ge", "4i", 0, 0, 0.2227]], "relaxed_in": "r²SCAN", "starting_structure": "a calculated one from the Alexandria database"}, "ground_state": {"method": "r²SCAN", "program": "our DFT code", "energy_above_hull_meV_per_atom": 59, "magnetic_order": "none"}, "notes_on_the_results": {"notes": ["Within 1.5 eV of the Fermi level the density of states, per eV and atom and averaged over about 0.1 eV, is highest (2.12) at the lower end of that range. Within 1.5 eV of the Fermi level it is lowest (0.26) at +1.40 eV."]}, "run_times": {"this_property": ["Our DFT code, r²SCAN single point with density of states (11 atoms, 10×10×10 k-mesh, 18×18×18 k-mesh for the density of states): 2.3 min on 16 vCPUs (Intel Xeon)."]}}